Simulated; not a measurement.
{"formula": "Ta3As", "space_group": "I-4", "property": "optical response and colour of a metal", "method": {"name": "r²SCAN", "program": "dft", "known_error": "In our tests on 21 metals, its reflectance near 633 nm missed the measured one by 4 percentage points in the median, but by 19 to 28 in copper, TiN and AuAl₂, and in an earlier test by 38 in VN."}, "notes": ["The spectrum is that of independent particles, without local fields or spin–orbit coupling. The free electrons' damping isn't calculated, but taken as 0.1 eV. The transitions between bands are smeared by 0.1 eV, and their lifetimes, which would smooth peaks and dips, are left out.", "A reflectance is a flat surface's at normal incidence, and the colour is that of its mirror reflection in daylight. They and ε are means over polarisations. The film is free-standing and has that mean ε, and the sunlight is AM1.5G. The sphere is far smaller than the wavelength, and a value for a range is a mean over photon energy.", "The lowest plasmon is taken as the first energy at which ε₁ rises through zero with an ε₂ under 2, or under 5 if that zero is sharp. The strongest peak of energy loss can lie far higher. Over 8 eV ε₁ often grazes zero, so the plasmon can be many eV wide, and another zero could have counted. Its energy hasn't been tested against measurement."], "values": {"unscreened_plasma_energy_of_free_electrons_eV": 1.84, "least_unscreened_plasma_energy_over_polarisations_eV": 1.65, "polarisation_of_plasmon_and_onset": "along c", "lowest_plasmon_eV": 21.71, "interband_onset_eV": null, "reflectance_percent": {"450 nm": 52, "550 nm": 53, "633 nm": 56, "650 nm": 56}, "permittivity_at_633_nm": {"ε1": 2.6, "ε2": 25}, "interband_ε2": {"0.5 eV": 84, "0.75 eV": 62, "1 eV": 46, "1.25 eV": 36, "1.5 eV": 31, "2 eV": 24, "3 eV": 18, "5 eV": 11}, "colour_CIELAB": {"L*": 78, "a*": 1, "b*": 1, "C*": 1}, "sunlight_absorbed_by_an_opaque_piece_percent": 42, "daylight_through_a_10_nm_film_percent": 19, "width_of_hyperbolic_range_eV": 0.0, "absorption_of_a_small_sphere_in_water_um2_per_um3": {"400 to 700 nm": 11, "700 to 1350 nm": 4.0}, "mean_interband_ε2_from_800_to_2500_nm": 49}, "structure": {"cell": {"a": 10.344, "c": 5.12}, "sites": [["Ta", "8g", 0.0144, 0.1444, 0.2395], ["Ta", "8g", 0.0849, 0.5968, 0.0159], ["Ta", "8g", 0.1904, 0.7159, 0.4965], ["As", "8g", 0.0255, 0.2092, 0.7401]], "relaxed_in": "r²SCAN", "starting_structure": "a calculated one from the Alexandria database"}, "ground_state": {"method": "r²SCAN", "program": "dft", "energy_above_hull_meV_per_atom": 19, "magnetic_order": "none"}, "notes_on_the_results": {"notes": ["The free electrons' plasma energy is 1.84 eV (1.6 across c and 2.2 along c). The plasmon is given for light polarised along c, where the crystal conducts best. That polarisation's ε₁ first rises through zero at 0.14 eV, but with an ε₂ of 218 that is too damped to count as a plasmon. The lowest zero that is sharp, or has little loss, is the plasmon at 21.71 eV.", "For light polarised along c, the ε₂ of the transitions between bands is already over 1 at 0.3 eV, the lowest energy that is looked at, so no onset is given. A clear window, in which it stays under 1 just above the plasmon, is looked for only where the plasmon lies under 5 eV.", "The absorption of a small sphere of it in water has no strong, clear peak between 0.5 and 5 eV, but rises to 42 μm² per μm³ by 5 eV. The sphere's plasmon needs ε₁ near −3.5 and a small ε₂.", "From 3.59 eV to 4.54 eV, ε₁ is negative for one polarisation and positive for another, and that is the widest of several such stretches. But to count as hyperbolic it has to be larger in size than ε₂ in both, and no such range is 0.05 eV wide. Within that stretch it comes nearest at 3.80 eV, where ε is −0.76 + 14i across c and 1.1 + 13i along c.", "The remaining notes are on the crystal's structure and ground state.", "The crystal lies 19 meV per atom above another structure of this formula, one from the Materials Project in space group P4_2/n."]}, "run_times": {"this_property": ["r²SCAN single point with independent-particle optics (16 atoms, 320 k-points, 80-point k-mesh for the optics, 250 bands, k·p interpolation between the k-points): 80 s on 16 vCPUs (Intel Xeon)."]}}